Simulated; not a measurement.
{"formula": "SrHfO3", "space_group": "Pnma", "property": "surface energy and band edges", "of": {"face": "(0 0 1)", "termination": "2 O, with O at 0.85 Å beneath it as cut"}, "method": {"name": "r²SCAN on a slab, with HSE06 for the band edges that are marked so", "program": "dft", "known_error": "In our tests on ten faces, ionisation energies were on average 0.4 eV off in HSE06 and 0.8 in r²SCAN, and up to 1.1 and 1.7 too low (MgO), and seven faces' affinities 0.3 and 0.4 eV off on average, and up to 0.9 and 1.2; the surface energy is untested."}, "notes": ["The band edges are the crystal's own, and leave out the face's states in the gap.", "The cut breaks 12.7 Sr–O (2.53 to 2.79 Å) and 8.5 Hf–O (2.08 Å) bonds per nm², besides 4.2 Sr–O (3.26 Å) contacts, for the two new faces together.", "The slab is bare and stoichiometric. A learned potential (PET-OMat) chose its cut and starting positions, from which r²SCAN relaxed it, with its middle held. A reconstruction may have been missed.", "The remaining notes are on the crystal's structure and ground state.", "The gap in r²SCAN is typically 20 to 30% too narrow, by our tests.", "With spin–orbit coupling a gap in r²SCAN is usually too narrow, so it needn't be nearer the real one than the gap without."], "structure": {"cell": {"a": 5.798, "b": 8.164, "c": 5.769}, "sites": [["Sr", "4c", 0.0264, 0.25, 0.4943], ["Hf", "4a", 0, 0, 0], ["O", "4c", 0.4848, 0.25, 0.5696], ["O", "8d", 0.2178, 0.5365, 0.7176]], "relaxed_in": "r²SCAN", "starting_structure": "a calculated one from the Materials Project", "slab": {"atoms": 60, "thickness_A": 17.3, "surface_cell": {"a": 5.8, "b": 8.16, "gamma": 90.0}}}, "values": {"surface_energy_J_per_m2": 1.44, "ionisation_energy_eV": 6.4, "electron_affinity_eV": 1.61, "ionisation_energy_hse06_eV": 7.11, "electron_affinity_hse06_eV": 1.25, "gap_at_face_eV": 4.31, "filled_surface_states_above_valence_top_eV": 0.36, "empty_surface_states_below_conduction_bottom_eV": 0.11, "tensile_surface_stress_averaged_over_directions_N_per_m": 1.4, "outer_atoms_move_out_from_slab_middle_A": {"O": -0.34}}, "ground_state": {"method": "r²SCAN", "program": "dft", "energy_above_hull_meV_per_atom": 0, "magnetic_order": "none"}, "notes_on_the_results": {"notes": ["The values leave out spin–orbit coupling, which takes the crystal's gap from 4.78 to 4.67 eV, and can move both band edges."]}, "run_times": {"this_property": ["The learned potential PET-OMat, first guess at the structure, which DFT may not use (20 atoms): 11 s on 4 vCPUs (AMD EPYC).", "The learned potential PET-OMat, screening and relaxations of candidate slabs, 3 runs (at most 128 atoms): from 65 s (1 face) to 6.4 min (12 faces) on 16 vCPUs, summing to 9.1 min.", "r²SCAN single point, 5 runs (cell with vacuum): from 58 s (40 atoms, 16 k-points) to 2.4 min (60 atoms, 16 k-points) on 16 vCPUs, summing to 7.0 min.", "r²SCAN single point, 8 runs: from 9 s (20 atoms, 60 k-points) to 78 s (40 atoms, 12 k-points, cell with vacuum) on 4 vCPUs (AMD EPYC), summing to 5.6 min.", "r²SCAN relaxation in a fixed cell, 6 runs (cell with vacuum): from 94 s (40 atoms, 6 k-points, 5 steps) to 5.6 min (60 atoms, 9 k-points, 8 steps) on 16 vCPUs, summing to 21 min.", "r²SCAN single point with band energies, 3 runs (60 atoms, cell with vacuum): from 3.4 min (16 k-points, bands at 28 k-points) to 4.5 min (12 k-points, bands at 22 k-points) on 16 vCPUs (AMD EPYC), summing to 12 min.", "r²SCAN single point with band energies, 2 runs (20 atoms, bands at 1 k-point): 8 s (24 k-points) and 10 s (36 k-points) on 4 vCPUs.", "HSE06 single point with band energies (20 atoms, 24 k-points, bands at 2 k-points): 49 s on 16 vCPUs (AMD EPYC).", "HSE06 single point, 3 runs (40 atoms, cell with vacuum): from 8.8 min (9 k-points) to 9.4 min (6 k-points) on 16 vCPUs, summing to 27 min.", "Together these used 21 vCPU-hours.", "These runs were for 3 cuts of its faces together."]}}